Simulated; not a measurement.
{"formula": "LaGaO3", "space_group": "R-3c", "property": "Seebeck coefficient against doping and temperature", "of": {"carriers": "electrons"}, "method": {"name": "Boltzmann equation at a constant relaxation time, on HSE06's bands with spin–orbit coupling, as our own script fitted them to its levels and r²SCAN's", "program": "The DFT code and BoltzTraP2 26.3.1", "known_error": "In our only tests with gaps over 1 eV in r²SCAN, on three oxides and TiCoSb, whose gaps reach 2.2 eV, it fell short of all 14 measured coefficients, typically by a third."}, "notes": ["BoltzTraP2 interpolated the bands from 392 k-points that symmetry leaves distinct, and misses further points near the edges by about 4 meV.", "Each mass is that of one parabolic band with as many electrons and the same conductivity or Seebeck coefficient.", "The values without an axis are for grains of all orientations side by side.", "While one sign of carrier conducts, the coefficient depends on how the relaxation time changes with energy, and not on its length. The second set of values has scattering in proportion to the density of states, which in doped crystals missed measurements by more, nearly always falling short, and sometimes had the wrong sign.", "Doping only moves the Fermi level in the static crystal's bands, which is crude at 10²¹ per cm³. Phonon drag and polarons are left out, and whether the crystal can be so doped or so heated isn't calculated.", "The remaining notes are on the crystal's structure and ground state.", "The gap in r²SCAN is typically 20 to 30% too narrow, by our tests."], "caution": "Some of these results are doubtful; see the notes after them.", "structure": {"cell": {"a": 5.531, "c": 13.351}, "sites": [["La", "6a", 0, 0, 0.25], ["Ga", "6b", 0, 0, 0], ["O", "18e", 0.4389, 0, 0.25]], "relaxed_in": "r²SCAN", "starting_structure": "a calculated one from the Materials Project"}, "values": {"net_doping_per_cm3": [1e+18, 1e+19, 1e+20, 1e+21], "seebeck_coefficient_microvolt_per_K": {"300 K": [-398, -206, -66, null], "600 K": [-486, -291, -119, null], "900 K": [-543, -347, -167, null]}, "seebeck_coefficient_with_scattering_by_density_of_states_microvolt_per_K": {"300 K": [-353, -167, -46, null], "600 K": [-439, -245, -83, null], "900 K": [-491, -295, -118, null]}, "seebeck_coefficient_by_axis_microvolt_per_K": {"a": {"300 K": [-399, -207, -67, null], "600 K": [-488, -292, -121, null], "900 K": [-547, -351, -173, null]}, "c": {"300 K": [-396, -205, -66, null], "600 K": [-485, -289, -116, null], "900 K": [-538, -341, -159, null]}}, "conductivity_over_relaxation_time_1e18_per_ohm_m_s": {"300 K": [0.06, 0.61, 5.9, null], "600 K": [0.059, 0.59, 5.8, null], "900 K": [0.058, 0.58, 5.7, null]}, "conductivity_over_relaxation_time_by_axis_1e18_per_ohm_m_s": {"a": {"300 K": [0.052, 0.52, 5.1, null], "600 K": [0.051, 0.51, 5.0, null], "900 K": [0.051, 0.51, 5.0, null]}, "c": {"300 K": [0.078, 0.78, 7.5, null], "600 K": [0.076, 0.76, 7.3, null], "900 K": [0.074, 0.73, 7.1, null]}}, "fermi_level_above_the_conduction_band_bottom_eV": {"300 K": [-0.05, 0.02, 0.16, null], "600 K": [-0.16, -0.04, 0.15, null], "900 K": [-0.29, -0.11, 0.12, null]}, "conductivity_mass_in_electron_masses": {"300 K": [0.47, 0.46, 0.48, null], "600 K": [0.47, 0.47, 0.49, null], "900 K": [0.48, 0.48, 0.49, null]}, "seebeck_mass_in_electron_masses": {"300 K": [0.47, 0.47, 0.49, null], "600 K": [0.47, 0.47, 0.48, null], "900 K": [0.49, 0.49, 0.51, null]}, "highest_power_factor_over_relaxation_time_1e10_W_per_m_K2_s": {"300 K": 3.0, "600 K": 13, "900 K": 31}, "doping_at_that_power_factor_per_cm3": {"300 K": 5e+20, "600 K": 6e+20, "900 K": 7e+20}, "seebeck_coefficient_at_that_power_factor_microvolt_per_K": {"300 K": -33, "600 K": -61, "900 K": -89}, "with_a_coefficient_of_at_least_100_microvolt_per_K": {"highest_power_factor_over_relaxation_time_1e10_W_per_m_K2_s": {"300 K": 2.9, "600 K": 8.3, "900 K": 24}, "doping_at_that_power_factor_per_cm3": {"300 K": 3e+19, "600 K": 8e+19, "900 K": 4e+20}, "seebeck_coefficient_at_that_power_factor_microvolt_per_K": {"300 K": -138, "600 K": -131, "900 K": -100}}, "gap_of_these_bands_eV": 5.47}, "ground_state": {"method": "r²SCAN", "program": "dft", "energy_above_hull_meV_per_atom": 0, "magnetic_order": "none"}, "notes_on_the_results": {"notes": ["The bands are r²SCAN's, corrected by a fit to HSE06's own levels at 74 k-points. Near the edges the fit misses a point that is left out of it by about 8 meV, on average.", "The bands have a gap of 5.47 eV, against a gap of 4.45 eV in r²SCAN with spin–orbit coupling. HSE06 places f bands only roughly, so these results would be unreliable if the narrow f bands of La lay near a band edge, which this calculation doesn't tell.", "Within 0.3 eV of their bottom, the conduction bands have minima at Γ (one valley).", "A null Seebeck coefficient at one doping is where the Fermi level would lie over 0.5 eV beyond the gap, which wasn't calculated.", "The highest power factor is sought among the dopings of 10¹⁷ to 10²¹ per cm³ that give the coefficient the carriers' own sign, and leave the Fermi level within 0.5 eV of the gap. At 600 and 900 K it is still rising at one of those limits. At 300, 600 and 900 K its coefficient is under 100 μV/K in size, so the carriers' own conduction of heat would leave a poor thermoelectric."]}, "run_times": {"this_property": ["r²SCAN+SOC single point with band energies, 5 runs (10 atoms, 80 k-points): from 23 s (bands at 44 k-points) to 47 s (bands at 108 k-points) on 16 vCPUs, summing to 2.9 min.", "r²SCAN+SOC single point with band energies, 2 runs (10 atoms, 80 k-points): 23 s (bands at 6 k-points) and 38 s (bands at 12 k-points) on 4 vCPUs.", "Gaussian-process model of a hybrid's correction to the bands, 4 runs: 3 to 6 s each on 4 vCPUs (Intel Xeon), summing to 16 s.", "HSE06+SOC single point with band energies, 3 runs (10 atoms, 3×3×3 k-mesh, light settings): from 5.3 min to 7.0 min (both of those: bands at 20 k-points) on 16 vCPUs (AMD EPYC), summing to 19 min.", "BoltzTraP2, band interpolation and Boltzmann transport (10 atoms, 11 bands, 392 irreducible k-points): 11 s on 4 vCPUs (Intel Xeon).", "BoltzTraP2, band interpolation and search for valleys (10 atoms, 11 bands, 392 irreducible k-points): 4 s on 4 vCPUs (Intel Xeon).", "Together these used 6.0 vCPU-hours."]}}